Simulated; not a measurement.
{"formula": "C2H4N8O2Zn", "space_group": "C2/c", "property": "orbital make-up of the electronic states", "method": {"name": "r²SCAN+rVV10, with Löwdin's projections of the states", "program": "our DFT code", "known_error": "In our tests on 61 crystals, our DFT code and VASP agreed within 0.05 eV on a centre and 1 point on a share nine times in ten, but another choice of orbitals often changes a share by 10 to 60% of itself, and typically moves a centre by 0.1 eV, or by 0.3 for an early metal's d and 0.7 for a metal's p."}, "notes": ["Our DFT code projects the states on free atoms' orbitals, made orthogonal by Löwdin's method, and our own script averages over energy, so counts and shares are approximate.", "A shell's centre is the mean energy of the middle 80% of its filled states, over all its element's atoms, and its marks are the means around their 10% and 90% points. Its count includes its share of the bonds, so a formally empty shell has one too.", "In our tests against measurement (in arXiv:1505.05245 and arXiv:2007.11150), r²SCAN put the d states of Zn and Cd 1.6 to 3.2 eV too high.", "Energies are from the valence-band top, and states are counted down to −12 eV, or −17 for Zn 3d. A shell may have gaps between its marks, so its centre is a mean and needn't be a level. Weight in a distant band can pull a mark far out, and the centre too.", "The shares of the highest filled and the lowest empty state are means over any states that are degenerate with them. Those within 0.3 eV can differ, since a flatter band nearby can outweigh that state.", "The rest of the states lies in shells that aren't named, such as most elements' outer s, or in no orbital, as between the atoms. Most metals' empty p shells aren't projected on, so their neighbours' counts and shares take in part of that weight.", "The remaining notes are on the crystal's structure and ground state.", "The gap in r²SCAN+rVV10 is typically 20 to 30% too narrow, by our tests."], "caution": "Some of these results are doubtful; see the notes after them.", "structure": {"cell": {"a": 10.687, "b": 10.424, "c": 7.486, "beta": 127.69}, "sites": [["Zn", "4e", 0, 0.2138, 0.25], ["C", "8f", 0.0835, 0.4943, 0.3418], ["O", "8f", 0.005, 0.2211, 0.5284], ["N", "8f", 0.1638, 0.3842, 0.4025], ["N", "8f", 0.1755, 0.4093, 0.9759], ["N", "8f", 0.1834, 0.038, 0.8757], ["N", "8f", 0.1906, 0.0848, 0.42], ["H", "8f", 0.0458, 0.1504, 0.6367], ["H", "8f", 0.0771, 0.2686, 0.9779]], "relaxed_in": "r²SCAN+rVV10", "starting_structure": "a measured one from the Crystallography Open Database"}, "values": {"filled_shells": {"Zn 3d": {"electrons_per_atom": 10.0, "centre_eV": -3.61, "lower_mark_eV": -5.0, "upper_mark_eV": -1.4}, "C 2p": {"electrons_per_atom": 2.5, "centre_eV": -5.7, "lower_mark_eV": -11.1, "upper_mark_eV": -0.6}, "O 2p": {"electrons_per_atom": 5.1, "centre_eV": -3.44, "lower_mark_eV": -7.2, "upper_mark_eV": -0.6}, "N 2p": {"electrons_per_atom": 3.4, "centre_eV": -3.71, "lower_mark_eV": -9.7, "upper_mark_eV": -0.5}, "H 1s": {"electrons_per_atom": 0.4, "centre_eV": -6.64, "lower_mark_eV": -7.7, "upper_mark_eV": -3.2}}, "shares_within_0.3_eV_of_the_valence_band_top_percent": {"N 2p": 56, "O 2p": 16, "C 2p": 13, "Zn 3d": 10, "the rest": 6}, "shares_within_0.3_eV_of_the_conduction_band_bottom_percent": {"N 2p": 71, "C 2p": 23, "H 1s": 1, "the rest": 5}, "shares_of_the_highest_filled_state_percent": {"N 2p": 71, "C 2p": 25, "O 2p": 2, "Zn 3d": 1, "the rest": 1}, "shares_of_the_lowest_empty_state_percent": {"N 2p": 67, "C 2p": 26, "H 1s": 1, "the rest": 5}}, "ground_state": {"method": "r²SCAN+rVV10", "program": "our DFT code", "energy_above_hull_meV_per_atom": 230, "magnetic_order": "none"}, "notes_on_the_results": {"notes": ["What a shell has below the lowest energy that is counted, as in the 2s bands of N, O and F, is left out, so its count can be short. That limit may run through a band here, so the marks and centres of C 2p may depend on it."]}, "run_times": {"this_property": ["Our DFT code, r²SCAN+rVV10 single point with density of states (34 atoms, 80 k-points, 810-point k-mesh for the density of states): 57 s on 16 vCPUs (AMD EPYC)."]}}